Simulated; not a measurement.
{"formula": "Tl2TeI6", "space_group": "P2_1/c", "property": "the gap in a hybrid made for molecules, with unscreened exchange at long range", "method": {"name": "a long-range corrected hybrid, starting from the crystal as relaxed in r²SCAN+rVV10", "program": "dft", "settings": {"hybrid": "CAM-B3LYP"}, "run_in": "CAM-B3LYP", "as_run": ["The DFT code calculated the crystal as relaxed in r²SCAN+rVV10, with no atom moved, in CAM-B3LYP, which has 19% exact exchange at short range and 65% at long range, with parameters fitted to molecules."], "in_general": "CAM-B3LYP (Yanai et al., 2004) and LC-ωPBE (Vydrov and Scuseria, 2006) lack a crystal's screening. Spin–orbit coupling and zero-point motion are left out. Allowing for those, in our tests CAM-B3LYP's gaps were 1 to 3 eV too wide in semiconductors and main-group oxides, and LC-ωPBE's 4 to 5, reaching 5 and 7 with partly filled d shells. CAM-B3LYP was within about 1 eV in alkali halides and alkaline-earth fluorides. The DFT code gives the levels and the moments. Our own scripts find the band edges, taking levels between the k-mesh's points from a like hybrid of shorter range.", "caveats": ["Spin–orbit coupling, which is left out, may narrow this gap. In our tests on 202 insulators with thallium, pooled over methods from PBE and r²SCAN to hybrids and G₀W₀, it took 0.15 eV off the gap in the median, and up to 1.0."]}, "notes": ["The DFT code calculated the crystal as relaxed in r²SCAN+rVV10, with no atom moved, in CAM-B3LYP, which has 19% exact exchange at short range and 65% at long range, with parameters fitted to molecules."], "structure": {"cell": {"a": 7.682, "b": 8.34, "c": 13.541, "beta": 123.75}, "sites": [["Tl", "4e", 0.2903, 0.096, 0.753], ["Te", "2a", 0, 0, 0], ["I", "4e", 0.1619, 0.0061, 0.2553], ["I", "4e", 0.2266, 0.6947, 0.0394], ["I", "4e", 0.3616, 0.1917, 0.0443]], "relaxed_in": "r²SCAN+rVV10", "starting_structure": "a measured one from the Crystallography Open Database"}, "values": {"band_gap_by_CAM-B3LYP_in_eV": 4.34}, "notes_on_the_results": {"notes": ["Band gap (CAM-B3LYP): 4.34 eV, indirect, from a point near k = (0.08, 0.19, −0.26) to the zone-boundary point k = (0.5, 0, 0). The least direct gap is 4.46 eV, at the zone-boundary point k = (0.5, 0, 0). Spin–orbit coupling, which is left out, may narrow this gap. In our tests on 202 insulators with thallium, pooled over methods from PBE and r²SCAN to hybrids and G₀W₀, it took 0.15 eV off the gap in the median, and up to 1.0. r²SCAN+rVV10's own gap is 1.67 eV, and its least direct gap is 1.78 eV. Here k is in the reciprocal axes of the conventional cell."]}, "run_times": {"this_calculation": ["CAM-B3LYP single point (18 atoms, 18 k-points): 3.2 min on 32 vCPUs (AMD EPYC).", "The DFT code, double-range-separated hybrid single point with band energies (18 atoms, 18 k-points, bands at 8 k-points): 4.4 min on 32 vCPUs (AMD EPYC).", "Together these used 4.1 vCPU-hours."]}}